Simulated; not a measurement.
{"formula": "LiMnO4", "space_group": "Cmcm", "property": "orbital make-up of the electronic states", "method": {"name": "r²SCAN, with Löwdin's projections of the states", "program": "our DFT code", "known_error": "In our tests on 61 crystals, our DFT code and VASP agreed within 0.05 eV on a centre and 1 point on a share nine times in ten, but another choice of orbitals often changes a share by 10 to 60% of itself, and typically moves a centre by 0.1 eV, or by 0.3 for an early metal's d and 0.7 for a metal's p."}, "notes": ["Our DFT code projects the states on free atoms' orbitals, made orthogonal by Löwdin's method, and our own script averages over energy, so counts and shares are approximate.", "A shell's centre is the mean energy of the middle 80% of its filled states, over all its element's atoms, and its marks are the means around their 10% and 90% points. Its count includes its share of the bonds, so a formally empty shell has one too.", "What a shell has below the lowest energy that is counted, as in the 2s bands of N, O and F, is left out, so its count can be short.", "Energies are from the valence-band top, and states are counted down to −12 eV. A shell may have gaps between its marks, so its centre is a mean and needn't be a level. Weight in a distant band can pull a mark far out, and the centre too.", "The shares of the highest filled and the lowest empty state are means over any states that are degenerate with them. Those within 0.3 eV can differ, since a flatter band nearby can outweigh that state.", "The rest of the states lies in shells that aren't named, such as most elements' outer s, or in no orbital, as between the atoms. Most metals' empty p shells aren't projected on, so their neighbours' counts and shares take in part of that weight.", "The remaining notes are on the crystal's structure and ground state.", "The gap in r²SCAN is typically 20 to 30% too narrow, by our tests."], "values": {"filled_shells": {"Mn 3d": {"electrons_per_atom": 4.7, "centre_eV": -4.37, "lower_mark_eV": -5.0, "upper_mark_eV": -3.7}, "O 2p": {"electrons_per_atom": 4.6, "centre_eV": -2.21, "lower_mark_eV": -4.7, "upper_mark_eV": -0.4}}, "shares_within_0.3_eV_of_the_valence_band_top_percent": {"O 2p": 99, "Mn 3d": 1, "the rest": 1}, "shares_within_0.3_eV_of_the_conduction_band_bottom_percent": {"Mn 3d": 52, "O 2p": 45, "the rest": 3}, "shares_of_the_highest_filled_state_percent": {"O 2p": 100}, "shares_of_the_lowest_empty_state_percent": {"Mn 3d": 56, "O 2p": 41, "the rest": 3}}, "structure": {"cell": {"a": 5.464, "b": 8.282, "c": 6.301}, "sites": [["Li", "4a", 0, 0, 0], ["Mn", "4c", 0, 0.3581, 0.25], ["O", "8f", 0, 0.2484, 0.0447], ["O", "8g", 0.2409, 0.4702, 0.25]], "relaxed_in": "r²SCAN", "starting_structure": "a measured one from the Crystallography Open Database"}, "ground_state": {"method": "r²SCAN", "program": "our DFT code", "energy_above_hull_meV_per_atom": 146, "magnetic_order": "none"}, "run_times": {"this_property": ["Our DFT code, r²SCAN single point with density of states (12 atoms, 144 k-points, 1,296-point k-mesh for the density of states): 11 s on 16 vCPUs (AMD EPYC)."]}}